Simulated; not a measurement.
{"formula": "Na6MgS4", "space_group": "P6_3mc", "property": "point defect", "of": {"defect": "interstitial Na"}, "method": {"name": "HSE06 supercell at one k-point, with the atoms held where r²SCAN left them after a search in PBEsol, and corrected for its size", "program": "VASP 6.6.1, with our DFT code for the band gap and the permittivities, and pydefect 0.10.1 for the correction"}, "notes": ["Charges from +1 to −1 were calculated, in a supercell of 66 atoms whose images lie 11.4 Å apart. There, at one mean-value k-point, away from Γ, VASP relaxed six defect structures with PBEsol, and then, with r²SCAN, the best at each charge that the defect held. A relaxation stops, often at its first step in the second functional, once it is predicted to gain under 4 meV more in the first or 8 meV in the second, and that gain is counted. One that runs out of steps may have up to 50 meV left. The size correction (after Kumagai and Oba) uses a static permittivity of 7.9.", "Only its likeliest places were calculated, so a lower one may have been missed. Only the nearest neighbours are listed, so longer bonds may be left out.", "The remaining notes are on the crystal's structure and ground state.", "The gap in r²SCAN is typically 20 to 30% too narrow, by our tests."], "caution": "Some of these results are doubtful; see the notes after them.", "values": {"host_band_gap_eV": 3.56, "stable_charges": [1, 0], "transition_levels": [{"charges": "+1/0", "above_valence_band_eV": 3.49, "below_conduction_band_eV": 0.07, "kind": "shallow donor"}]}, "structure": {"cell": {"a": 9.001, "c": 6.933}, "sites": [["Na", "6c", 0.146, 0.854, 0], ["Na", "6c", 0.467, 0.533, 0.3301], ["Mg", "2b", "1/3", "2/3", 0.713], ["S", "2b", "1/3", "2/3", 0.0632], ["S", "6c", 0.1856, 0.8144, 0.6041]], "relaxed_in": "r²SCAN", "starting_structure": "a guess, made by putting other elements into another crystal's structure, and relaxing or resizing it with learned potentials"}, "ground_state": {"method": "r²SCAN", "program": "our DFT code", "energy_above_hull_meV_per_atom": 0, "magnetic_order": "none"}, "notes_on_the_results": {"notes": ["VASP then ran HSE06 on two of the defect's structures and on the perfect cell, with the atoms held. Those are the states that were stable in r²SCAN or might become so, and the hybrid hasn't tested any other charge. The valence-band top is the perfect cell's highest level, moved by r²SCAN's step from its k-point to the true top, and the gap of 3.6 eV is HSE06's by our DFT code.", "As the Fermi level rises through the gap, the defect's charge goes from +1 to 0. (+1/0) is shallow: no deeper state of its electron was found, and a hydrogen-like model with a calculated band mass of 0.32 free-electron masses binds it by roughly 0.069 eV. No negative state was found to be stable in the gap.", "Counting from the valence-band top, the study from r²SCAN's energies, in the same gap, has (+1/0) shallow, about 0.069 eV from the conduction-band bottom by a hydrogen-like model.", "At a charge of +1, it has 6 S at 2.99 to 3.49 Å and 6 Na at 3.10 to 3.21 Å.", "In HSE06 some of the charge is in a band at a charge of 0, so that state is left out.", "These further numbers aren't settled. A state at a charge of 0 isn't counted, since some of the charge is in a band. If it is counted, then by HSE06's own states, at +1 and 0, (+1/0) lies 0.21 eV inside the conduction band. The energy of so spread an electron depends on the cell. At its one k-point, the perfect crystal's lowest empty level lies 0.60 eV above the conduction-band bottom, and the electron gains up to 0.09 eV by exchange with itself.", "A shallow level's depth isn't the hybrid's own, since the model takes its mass and permittivity from the study in r²SCAN. HSE06 often makes so wide a gap too narrow, by a few tenths of an eV or, in the widest, by over 2 eV, so levels may lie further from one edge or both than is given, and one just inside the true gap may be missed."], "on_the_method": {"known_error": "This sort of defect wasn't checked systematically, but donors' levels deeper than 0.1 eV were 0.3 eV from measured ones on average, and anion vacancies' 0.5 eV."}}, "run_times": {"this_property": ["Our DFT code, r²SCAN single point (22 atoms, 36 k-points): 21 s on 4 vCPUs (Intel Xeon).", "Our DFT code, HSE06 single point (22 atoms, 12 k-points): 41 s on 16 vCPUs (Intel Xeon).", "Our DFT code, r²SCAN single point with band energies (22 atoms, 80 k-points, bands at 4 k-points): 26 s on 4 vCPUs (Intel Xeon).", "Our DFT code, r²SCAN DFPT Γ-point phonons, permittivity and Born charges with their ground state (22 atoms, 36 k-points, further k-points of its own for the field's response): 86 s on 16 vCPUs (Intel Xeon).", "pydefect, finite-size charge corrections, 7 runs: 2 to 3 s each on 4 vCPUs, summing to 20 s.", "Its runs, timed or not, include those on the perfect crystal, and the semilocal search for the defect's structures."]}}